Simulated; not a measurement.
{"formula": "C7H8BNO2", "space_group": "P2_12_12_1", "property": "surface energy and band edges", "of": {"face": "(0 1 0)", "termination": "H (out of H2N), with 2 H (out of H2O) at 0.37 Å, C (out of CH) at 1.00 Å, C2H (out of C3H2) at 1.23 Å, O at 1.56 Å, CH (out of C3H2) at 2.06 Å, H (out of CH) at 2.33 Å, 2 C at 2.51 Å, B at 2.69 Å, H at 2.78 Å, O (out of H2O) at 2.96 Å, HN (out of H2N) at 3.34 Å and C at 3.52 Å beneath it as cut"}, "method": {"name": "r²SCAN+rVV10 on a slab, with HSE06 for the band edges that are marked so", "program": "dft", "known_error": "In our tests on ten faces, ionisation energies were on average 0.4 eV off in HSE06 and 0.8 in r²SCAN, and up to 1.1 and 1.7 too low (MgO), and seven faces' affinities 0.3 and 0.4 eV off on average, and up to 0.9 and 1.2; the surface energy is untested."}, "notes": ["Layers, chains or molecules can stay where the learned potential left them, with forces under the limit, so the outer atoms' moves are unsure.", "The cut isn't flat, but goes round some atoms.", "The cut breaks no bond between nearest neighbours.", "The slab is bare and stoichiometric. A learned potential (PET-OMat) chose its cut and starting positions, from which r²SCAN+rVV10 relaxed it, with its middle held. A reconstruction may have been missed.", "The remaining notes are on the crystal's structure and ground state.", "The gap in r²SCAN+rVV10 is typically 20 to 30% too narrow, by our tests."], "values": {"surface_energy_J_per_m2": 0.18, "ionisation_energy_eV": 5.65, "electron_affinity_eV": 2.18, "ionisation_energy_hse06_eV": 6.43, "electron_affinity_hse06_eV": 1.76, "gap_at_face_eV": 3.47, "tensile_surface_stress_averaged_over_directions_N_per_m": 0.0, "outer_atoms_move_out_from_slab_middle_A": {"H": 0.02}}, "structure": {"cell": {"a": 7.558, "b": 7.991, "c": 11.138}, "sites": [["C", "4a", 0.0155, 0.1005, 0.4554], ["C", "4a", 0.0762, 0.9396, 0.4826], ["C", "4a", 0.104, 0.2314, 0.5111], ["C", "4a", 0.1858, 0.5446, 0.7606], ["C", "4a", 0.2077, 0.9463, 0.1159], ["C", "4a", 0.2127, 0.9153, 0.5645], ["C", "4a", 0.2444, 0.6084, 0.3281], ["H", "4a", 0.0141, 0.8329, 0.4398], ["H", "4a", 0.0426, 0.5598, 0.7696], ["H", "4a", 0.0683, 0.3614, 0.4983], ["H", "4a", 0.1016, 0.9571, 0.181], ["H", "4a", 0.1549, 0.2921, 0.8308], ["H", "4a", 0.2034, 0.5821, 0.4202], ["H", "4a", 0.2511, 0.6601, 0.7908], ["H", "4a", 0.2557, 0.7906, 0.5892], ["B", "4a", 0.148, 0.627, 0.1361], ["O", "4a", 0.096, 0.661, 0.2585], ["O", "4a", 0.2312, 0.5137, 0.6383], ["N", "4a", 0.2399, 0.2092, 0.5871]], "relaxed_in": "r²SCAN+rVV10", "starting_structure": "a measured one from the Crystallography Open Database", "slab": {"atoms": 228, "thickness_A": 24.0, "surface_cell": {"a": 7.56, "b": 11.14, "gamma": 90.0}}}, "ground_state": {"method": "r²SCAN+rVV10", "program": "dft", "energy_above_hull_meV_per_atom": 246, "magnetic_order": "none"}, "run_times": {"this_property": ["The learned potential PET-OMat, first guess at the structure, which DFT may not use (76 atoms): 20 s on 4 vCPUs (Intel Xeon).", "The learned potential PET-OMat, screening and relaxations of candidate slabs, 6 runs: from 10 s (at most 128 atoms) to 14 min (at most 200 atoms, 5 faces) on 16 vCPUs, summing to 28 min.", "r²SCAN+rVV10 relaxation in a fixed cell, 6 runs (cell with vacuum): from 42 s (76 atoms, 9 k-points, 12 steps) to 5.2 min (228 atoms, 6 k-points, 19 steps) on 16 vCPUs, summing to 12 min.", "r²SCAN+rVV10 single point, 12 runs: from 13 s (76 atoms, 4 k-points, cell with vacuum) to 74 s (152 atoms, 6 k-points, cell with vacuum) on 16 vCPUs, summing to 6.1 min.", "r²SCAN+rVV10 single point with band energies, 5 runs: from 17 s (76 atoms, 8 k-points, bands at 1 k-point) to 3.4 min (228 atoms, 6 k-points, bands at 14 k-points, cell with vacuum) on 16 vCPUs (Intel Xeon), summing to 8.1 min.", "HSE06 single point with band energies (76 atoms, 8 k-points, bands at 1 k-point): 21 s on 16 vCPUs (AMD EPYC).", "HSE06 single point, 3 runs (cell with vacuum): from 43 s (76 atoms, 4 k-points) to 1.9 min (152 atoms, 4 k-points) on 16 vCPUs, summing to 3.7 min.", "Together these used 15 vCPU-hours.", "These runs were for 3 cuts of its faces together."]}}